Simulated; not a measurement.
{"formula": "Sr4CaO5", "space_group": "I4/m", "property": "point defect", "of": {"defect": "Sr on Ca's site"}, "method": {"name": "HSE06 supercell at one k-point, with the atoms held where r²SCAN left them after a search in PBEsol, and corrected for its size", "program": "VASP 6.6.1, with our DFT code for the band gap and the permittivities, and pydefect 0.10.1 for the correction", "known_error": "This sort of defect wasn't checked systematically, but donors' levels deeper than 0.1 eV were 0.3 eV from measured ones on average, and anion vacancies' 0.5 eV."}, "notes": ["Charges from +2 to −2 were calculated, in a supercell of 50 atoms whose images lie 9.5 Å apart. There, at one mean-value k-point, away from Γ, VASP relaxed 17 defect structures with PBEsol, and then, with r²SCAN, the best at each charge that the defect held. A relaxation stops, often at its first step in the second functional, once it is predicted to gain under 4 meV more in the first or 8 meV in the second, and that gain is counted. One that runs out of steps may have up to 50 meV left. The size correction (after Kumagai and Oba) uses a static permittivity of 18 to 23 by axis.", "An electron that might trap itself beside it wasn't sought.", "The remaining notes are on the crystal's structure and ground state.", "The gap in r²SCAN is typically 20 to 30% too narrow, by our tests."], "caution": "Some of these results are doubtful; see the notes after them.", "values": {"stable_charges": null, "transition_levels": null}, "structure": {"cell": {"a": 8.044, "c": 5.101}, "sites": [["Sr", "8h", 0.2021, 0.3995, 0], ["Ca", "2a", 0, 0, 0], ["O", "2b", 0, 0, 0.5], ["O", "8h", 0.0952, 0.7102, 0]], "relaxed_in": "r²SCAN", "starting_structure": "a calculated one from the Alexandria database"}, "ground_state": {"method": "r²SCAN", "program": "our DFT code", "energy_above_hull_meV_per_atom": 20, "magnetic_order": "none"}, "notes_on_the_results": {"notes": ["VASP then ran HSE06 on two of the defect's structures and on the perfect cell, with the atoms held. Those are the states that were stable in r²SCAN or might become so, and the hybrid hasn't tested any other charge. The valence-band top is the perfect cell's highest level, moved by r²SCAN's step from its k-point to the true top, and the gap of 4.9 eV is HSE06's by our DFT code.", "Its levels in HSE06 aren't settled, since the study in r²SCAN, with self-interaction taken out, traps a hole on it, and the hybrid binds it less than that study does, and by under 0.6 eV if at all, on a structure from that study.", "Counting from the valence-band top, the study from r²SCAN's energies, in the same gap, has (+1/0) at 0.32 eV. That study's energy at a charge of +1 isn't plain r²SCAN's, whose self-interaction tends to spread a carrier. The trapped hole's energy is taken from its orbital, as calculated in the same structure without that carrier. Not all of that study's levels are settled.", "These further numbers aren't settled. By HSE06's own states, at +1 and 0, (+1/0) lies 0.11 eV inside the valence band, and the charge is 0 throughout the gap."]}, "run_times": {"this_property": ["Our DFT code, r²SCAN single point (10 atoms, 48 k-points): 6 s on 4 vCPUs (AMD EPYC).", "Our DFT code, HSE06 single point with band energies (10 atoms, 45 k-points, bands at 2 k-points): 27 s on 16 vCPUs (AMD EPYC).", "Our DFT code, r²SCAN single point with band energies (10 atoms, 6×6×6 k-mesh, bands at 4 k-points): 10 s on 4 vCPUs (AMD EPYC).", "Our DFT code, r²SCAN DFPT Γ-point phonons, permittivity and Born charges with their ground state (10 atoms, 48 k-points, further k-points of its own for the field's response): 15 s on 16 vCPUs (AMD EPYC).", "pydefect, finite-size charge corrections, 18 runs: 2 to 5 s each on 4 vCPUs (AMD EPYC), summing to 46 s.", "Its runs, timed or not, include those on the perfect crystal, and the semilocal search for the defect's structures."]}}